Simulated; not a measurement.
{"formula": "CsPbTaO4", "space_group": "P2_1/m", "property": "Bader charges", "method": {"name": "r²SCAN+rVV10, with Bader's analysis of the density", "program": "our DFT code", "known_error": "In our tests on over 100 crystals, our DFT code's and VASP's mean charges of an element differed by 0.01 e in the median, and by about 0.3 e at most, in perchlorates, where our DFT code's match a calculation with all the electrons."}, "notes": ["A Bader charge is not an oxidation state: in a salt it's usually smaller, and in an alloy it also counts how the atoms share the space.", "Our own script averages the atoms' charges, and gives any maximum of the density on a bond between two like atoms of a non-metal or metalloid to those atoms.", "The values leave out spin–orbit coupling.", "The remaining notes are on the crystal's structure and ground state.", "In a wide-gap oxide of Ti, V, Nb, Ta, Mo or W, the gap in r²SCAN+rVV10 is typically 0 to 15% below the measured edge of absorption, by our tests.", "With spin–orbit coupling a gap in r²SCAN+rVV10 is usually too narrow, so it needn't be nearer the real one than the gap without."], "caution": "The crystal's structure or ground state is in some doubt; see the notes after the results.", "structure": {"cell": {"a": 5.807, "b": 6.291, "c": 8.853, "beta": 116.41}, "sites": [["Cs", "2e", 0.0958, 0.25, 0.4115], ["Pb", "2e", 0.3759, 0.25, 0.0729], ["Ta", "2e", 0.7484, 0.25, 0.7968], ["O", "2e", 0.9641, 0.25, 0.7007], ["O", "2e", 0.9595, 0.25, 0.0297], ["O", "4f", 0.4543, 0.5033, 0.2667]], "relaxed_in": "r²SCAN+rVV10", "starting_structure": "a calculated one from the Alexandria database"}, "values": {"mean_charges_e": {"Cs": 0.88, "Pb": 1.31, "Ta": 2.75, "O": -1.23}, "mean_basin_volumes_Å3": {"Cs": 34.2, "Pb": 26.0, "Ta": 11.8, "O": 18.2}}, "ground_state": {"method": "r²SCAN+rVV10", "program": "our DFT code", "energy_above_hull_meV_per_atom": 126, "magnetic_order": "none"}, "notes_on_the_results": {"notes": ["The remaining notes are on the crystal's structure and ground state.", "The crystal's relaxation moved far from the starting structure."]}, "run_times": {"this_property": ["Our DFT code, r²SCAN+rVV10 single point with Bader charges (14 atoms, 150 k-points): 15 s on 16 vCPUs (Intel Xeon)."]}}